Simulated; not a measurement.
{"formula": "Zr2CoCu", "space_group": "Amm2", "property": "magnetic ground state among collinear orders", "method": {"name": "r²SCAN", "program": "dft", "known_error": "On metals of V to Ni other than oxides and halides in our tests, it told rightly whether a magnet has a net moment or is an antiferromagnet in 82 of 96, made strong magnets' net moments 14% too large on average, and gave moments to 13 of 22 that have no magnetic order. Its competing phases and elements may have used any of our builds. Put on one zero, their energies agreed within 0.13 meV per atom in nine of ten, but about one magnetic run in fifty ended in another state."}, "notes": ["The moments are spins alone, and a site's is that within a sphere whose radius is about 0.4 of its atom's shortest bond.", "r²SCAN puts the magnetic metals Cr, Fe and Co too low in energy beside many of their compounds, so one that has been made can seem unstable, most of all where that element is among its competing phases.", "Plain r²SCAN's moments in the antiferromagnetic metals that we tested were about right where the measured ones are large, but 1 to 2 μB too high where those are about 2 μB or less. Plain r²SCAN also gives moments, small or large, to many metals that have no magnetic order."], "caution": "Some of these results are doubtful; see the notes after them.", "values": {"magnetic_order": "antiferromagnetic", "kind_of_order_is_decided_in_this_method": true, "net_moment_μB_per_formula_unit": 0.0, "site_moments_μB": {"Co": [1.12, -1.12]}, "list_of_orders": [{"order": "the ground state's order (spins opposed in none of the Co–Co pairs at 3.25 Å, all at 4.16 Å and all at 5.28 Å)", "energy_meV_per_magnetic_atom": -14.9}, {"order": "spins opposed in none of the Co–Co pairs at 3.25 Å, all at 4.16 Å and half at 5.28 Å", "energy_meV_per_magnetic_atom": -12.4}, {"order": "spins opposed in none of the Co–Co pairs at 3.25 Å, all at 4.16 Å and 3/4 at 5.28 Å", "energy_meV_per_magnetic_atom": -10.2}, {"order": "spins opposed in none of the Co–Co pairs at 3.25 Å, half at 4.16 Å and 3/4 at 5.28 Å", "energy_meV_per_magnetic_atom": -9.9}, {"order": "parallel spins", "energy_meV_per_magnetic_atom": 0}, {"order": "spins opposed in all of the Co–Co pairs at 3.25 Å, none at 4.16 Å and 3/4 at 5.28 Å", "energy_meV_per_magnetic_atom": 45}]}, "structure": {"cell": {"a": 4.171, "b": 3.255, "c": 10.025}, "sites": [["Zr", "2a", 0, 0, 0], ["Zr", "2b", 0.5, 0, 0.28], ["Co", "2a", 0, 0, 0.7227], ["Cu", "2b", 0.5, 0, 0.5598]], "relaxed_in": "r²SCAN", "starting_structure": "a calculated one, made by putting other elements into a structure from the Materials Project or the Crystallography Open Database and relaxing it with the learned potential PET-OMat"}, "ground_state": {"method": "r²SCAN", "program": "dft", "energy_above_hull_meV_per_atom": 44}, "notes_on_the_results": {"notes": ["By their coarse meshes of k-points, the list's energies can be several meV off.", "Another structure of this formula, one from OQMD in space group P2_1/m, lies 5 meV per atom below the crystal.", "Spins are parallel out to 3.25 Å, and opposed in all of the Co–Co pairs at 4.17 Å and in all at 5.27 Å. The spins form alternating (102) layers, 3.2 Å apart.", "This is the lowest state found from 12 collinear starts. The list's distances and energies, per Co, are from rougher runs with fewer k-points, on the structure relaxed from parallel spins. With the two compared states relaxed and with the full k-points, this state lies 16.5 meV per Co below parallel spins. The list leaves out further states, from −9.9 up."]}}